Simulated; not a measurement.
{"formula": "Ti5CoRh4", "space_group": "P4/mmm", "property": "magnetic moments under pressure", "method": {"name": "r²SCAN, from cells of slightly less and more volume with the shape and atoms relaxed, at 0 K", "program": "dft", "known_error": "In our tests of r²SCAN on three strongly magnetic metals, the net moment's fall with pressure was within 12% of the measured one in two of them, but three times too small in YFe₂, and in 29 crystals whose d ln m/d ln V was 1 or more, another meta-GGA found no magnetic order in half, and typically differed by a factor of two in the rest."}, "notes": ["The remaining notes are on the crystal's structure and ground state.", "r²SCAN puts the magnetic metals Cr, Fe and Co too low in energy beside many of their compounds, so one that has been made can seem unstable, most of all where that element is among its competing phases.", "r²SCAN can give a metal moments that are too large, or that the real one lacks, and can choose the wrong order."], "caution": "The crystal's structure or ground state is in some doubt; see the notes after the results.", "structure": {"cell": {"a": 2.977, "c": 16.351}, "sites": [["Ti", "1a", 0, 0, 0], ["Ti", "2g", 0, 0, 0.2063], ["Ti", "2g", 0, 0, 0.4086], ["Co", "1d", 0.5, 0.5, 0.5], ["Rh", "2h", 0.5, 0.5, 0.1104], ["Rh", "2h", 0.5, 0.5, 0.308]], "relaxed_in": "r²SCAN", "starting_structure": "a calculated one from the Alexandria database"}, "values": {"log_moment_slope_with_log_volume": 3.02, "hydrostatic_bulk_modulus_GPa": 186}, "ground_state": {"method": "r²SCAN", "program": "dft", "energy_above_hull_meV_per_atom": 16, "magnetic_order": "ferromagnetic", "kind_of_order_is_decided_in_this_method": false}, "notes_on_the_results": {"notes": ["With 2% less and more volume (steps of 0.02 in ln V), and the shape and atoms relaxed, in the same magnetic order, the pressure changes by +3.92 and −3.52 GPa, which is a bulk modulus of 186 GPa. Each 1% of volume changes a by 0.35% and c by 0.31%.", "The integral of the spin density's size, which is 0.28 μB per atom, changes by −5.53% when squeezed and by +6.53% when stretched, so d ln m/d ln V is 3.02. The net moment changes by −0.101 and +0.113 μB per formula unit.", "The remaining notes are on the crystal's structure and ground state.", "The magnetic order is undecided, since the lowest states are too close to rank with confidence."]}, "run_times": {"this_property": ["r²SCAN relaxation in a fixed cell, 5 runs (10 atoms, 576 k-points, spin-polarised): from 14 s (2 steps) to 59 s (5 steps) on 16 vCPUs, summing to 3.2 min."]}}